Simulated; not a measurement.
{"series": "The ions of Zr(NHMe)X3, in the gas", "what_changes": "the ligand X", "about": "These values are gathered from the members' own records, and the series may have further members that aren't given here. A pair of members is compared in the methods that have both. The methods disagree on it if two put it in opposite orders, each by more than any stated margin, and it's otherwise too close to tell if one is within that margin. Signs are counted likewise. A percentage is null where the mean size is within the margin. Agreement between methods doesn't show that they're right.", "quantities": [{"quantity": "the vertical ionisation energy, in eV", "methods_and_checks": ["Single points in PySCF, in a triple-zeta basis with diffuse functions (quadruple zeta for CCSD(T)), on ωB97X-D3(BJ) structures, with a shared spin–orbit shift and, unless the value is vertical, zero-point energy. A member may never have been made. The check that follows covers only the members that are marked as within it. On 24 measured vertical ionisation energies of transition metals' compounds (d⁰ and d¹⁰ halides and oxides, metallocenes and two carbonyls), ωB97M-V is off by a mean of 0.22 eV (2.3%), which passes the limit of 5% that was set beforehand, as do its trends."], "members": [{"member": "ZrCl3(NHMe) (X = Cl)", "ωB97M-V": 9.75, "PBE0-D3(BJ)": 9.55, "r²SCAN-D4": 9.39, "B2GP-PLYP-D3(BJ)": 9.75, "CCSD(T)": 9.84}, {"member": "Zr(NHMe)(NMe2)3 (X = NMe2, dimethylamido)", "ωB97M-V": 7.46, "PBE0-D3(BJ)": 7.03, "r²SCAN-D4": 6.75, "B2GP-PLYP-D3(BJ)": 7.4}, {"member": "Zr(NHMe)(OMe)3 (X = OMe, methoxo)", "ωB97M-V": 8.2, "PBE0-D3(BJ)": 7.97, "r²SCAN-D4": 7.75, "B2GP-PLYP-D3(BJ)": 8.14}], "agreement": {"margin": 0.05, "all methods": {"on_each_member's_sign": {"agree": 3, "disagree": 0}, "on_each_pair's_order": {"agree": 3, "disagree": 0}}, "PBE0-D3(BJ) against ωB97M-V": {"on_each_member's_sign": {"agree": 3, "disagree": 0}, "on_each_pair's_order": {"agree": 3, "disagree": 0}, "mean_difference": -0.287, "mean_absolute_difference_as_percent_of_the_mean_size": 3.4, "mean_absolute_difference_in_changes_between_members_as_percent_of_their_mean_size": 10.0}, "r²SCAN-D4 against ωB97M-V": {"on_each_member's_sign": {"agree": 3, "disagree": 0}, "on_each_pair's_order": {"agree": 3, "disagree": 0}, "mean_difference": -0.507, "mean_absolute_difference_as_percent_of_the_mean_size": 6.0, "mean_absolute_difference_in_changes_between_members_as_percent_of_their_mean_size": 15.3}, "B2GP-PLYP-D3(BJ) against ωB97M-V": {"on_each_member's_sign": {"agree": 3, "disagree": 0}, "on_each_pair's_order": {"agree": 3, "disagree": 0}, "mean_difference": -0.04, "mean_absolute_difference_as_percent_of_the_mean_size": 0.5, "mean_absolute_difference_in_changes_between_members_as_percent_of_their_mean_size": 2.6}}}, {"quantity": "the adiabatic ionisation energy, in eV", "methods_and_checks": ["Single points in PySCF, in a triple-zeta basis with diffuse functions (quadruple zeta for CCSD(T)), on ωB97X-D3(BJ) structures, with a shared spin–orbit shift and, unless the value is vertical, zero-point energy. A member may never have been made. Each ion has the lowest form that any start reached. Other isomers weren't searched for, and may lie lower. The check that follows covers only the members that are marked as within it. On 23 measured adiabatic ionisation energies of transition metals' compounds (small oxides, carbonyls, Cp compounds and three monofluorides), ωB97M-V is off by a mean of 0.22 eV (2.9%), which passes the limit of 5% that was set beforehand, as do its trends."], "members": [{"member": "ZrCl3(NHMe) (X = Cl)", "ωB97M-V": 9.02, "PBE0-D3(BJ)": 8.88, "r²SCAN-D4": 8.79, "B2GP-PLYP-D3(BJ)": 9.03, "CCSD(T)": 9.11}, {"member": "Zr(NHMe)(NMe2)3 (X = NMe2, dimethylamido)", "ωB97M-V": 6.8, "PBE0-D3(BJ)": 6.61, "r²SCAN-D4": 6.47, "B2GP-PLYP-D3(BJ)": 6.75}, {"member": "Zr(NHMe)(OMe)3 (X = OMe, methoxo)", "ωB97M-V": 7.52, "PBE0-D3(BJ)": 7.38, "r²SCAN-D4": 7.28, "B2GP-PLYP-D3(BJ)": 7.46}], "agreement": {"margin": 0.05, "all methods": {"on_each_member's_sign": {"agree": 3, "disagree": 0}, "on_each_pair's_order": {"agree": 3, "disagree": 0}}, "PBE0-D3(BJ) against ωB97M-V": {"on_each_member's_sign": {"agree": 3, "disagree": 0}, "on_each_pair's_order": {"agree": 3, "disagree": 0}, "mean_difference": -0.157, "mean_absolute_difference_as_percent_of_the_mean_size": 2.0, "mean_absolute_difference_in_changes_between_members_as_percent_of_their_mean_size": 2.3}, "r²SCAN-D4 against ωB97M-V": {"on_each_member's_sign": {"agree": 3, "disagree": 0}, "on_each_pair's_order": {"agree": 3, "disagree": 0}, "mean_difference": -0.267, "mean_absolute_difference_as_percent_of_the_mean_size": 3.4, "mean_absolute_difference_in_changes_between_members_as_percent_of_their_mean_size": 4.5}, "B2GP-PLYP-D3(BJ) against ωB97M-V": {"on_each_member's_sign": {"agree": 3, "disagree": 0}, "on_each_pair's_order": {"agree": 3, "disagree": 0}, "mean_difference": -0.0333, "mean_absolute_difference_as_percent_of_the_mean_size": 0.5, "mean_absolute_difference_in_changes_between_members_as_percent_of_their_mean_size": 3.2}}}, {"quantity": "the adiabatic electron affinity, in eV", "methods_and_checks": ["Single points in PySCF, in a triple-zeta basis with diffuse functions (quadruple zeta for CCSD(T)), on ωB97X-D3(BJ) structures, with a shared spin–orbit shift and, unless the value is vertical, zero-point energy. A member may never have been made. Each ion has the lowest form that any start reached. Other isomers weren't searched for, and may lie lower. The check that follows covers only the members that are marked as within it. On 36 measured adiabatic electron affinities of transition metals' compounds (mostly oxides and carbonyls, with only two halides), ωB97M-V is off by a mean of 0.20 eV (9.8%), which passes the limit of 12% that was set beforehand, as do its trends."], "members": [{"member": "ZrCl3(NHMe) (X = Cl)", "ωB97M-V": 1.06, "PBE0-D3(BJ)": 0.99, "r²SCAN-D4": 0.94, "B2GP-PLYP-D3(BJ)": 0.91, "CCSD(T)": 0.96}, {"member": "Zr(NHMe)(NMe2)3 (X = NMe2, dimethylamido)", "note": "In ωB97M-V the anion lies above the neutral and a free electron, so it's at best metastable.", "ωB97M-V": -0.43, "PBE0-D3(BJ)": -0.4, "r²SCAN-D4": -0.3, "B2GP-PLYP-D3(BJ)": -0.51}, {"member": "Zr(NHMe)(OMe)3 (X = OMe, methoxo)", "note": "Zr(NHMe)(OMe)3⁻ has 1 stretched or broken C–O bond (3.23 Å). Without the long bond, its pieces are C3H10NO3Zr (Hirshfeld charge -0.91) and CH3 (Hirshfeld charge -0.09). So this value isn't comparable with an intact ion's. In ωB97M-V the anion lies above the neutral and a free electron, so it's at best metastable.", "ωB97M-V": -0.41, "PBE0-D3(BJ)": -0.4, "r²SCAN-D4": -0.15, "B2GP-PLYP-D3(BJ)": -0.27}], "agreement": {"margin": 0.05, "all methods": {"on_each_member's_sign": {"agree": 3, "disagree": 0}, "on_each_pair's_order": {"agree": 2, "disagree": 0, "too_close_to_tell": 1}}, "PBE0-D3(BJ) against ωB97M-V": {"on_each_member's_sign": {"agree": 3, "disagree": 0}, "on_each_pair's_order": {"agree": 2, "disagree": 0, "too_close_to_tell": 1}, "mean_difference": -0.01, "mean_absolute_difference_as_percent_of_the_mean_size": 5.8, "mean_absolute_difference_in_changes_between_members_as_percent_of_their_mean_size": 6.7}, "r²SCAN-D4 against ωB97M-V": {"on_each_member's_sign": {"agree": 3, "disagree": 0}, "on_each_pair's_order": {"agree": 2, "disagree": 0, "too_close_to_tell": 1}, "mean_difference": 0.09, "mean_absolute_difference_as_percent_of_the_mean_size": 26.8, "mean_absolute_difference_in_changes_between_members_as_percent_of_their_mean_size": 25.5}, "B2GP-PLYP-D3(BJ) against ωB97M-V": {"on_each_member's_sign": {"agree": 3, "disagree": 0}, "on_each_pair's_order": {"agree": 2, "disagree": 0, "too_close_to_tell": 1}, "mean_difference": -0.03, "mean_absolute_difference_as_percent_of_the_mean_size": 19.5, "mean_absolute_difference_in_changes_between_members_as_percent_of_their_mean_size": 19.5}}}, {"quantity": "the peak of the total cross section for ionisation by electrons, in Å²", "methods_and_checks": ["The binary-encounter-Bethe (BEB) model, on PySCF's Hartree–Fock orbitals with its threshold moved to DFT's ionisation energy, or on G₀W₀'s levels from ωB97X-D3(BJ). Both have core potentials beyond Ne. On 1 measured peak cross section of a transition metal's compound, BEB on Hartree–Fock's levels is off by 0.30 Å² (2.0%), but that is too few to judge."], "members": [{"member": "ZrCl3(NHMe) (X = Cl)", "BEB on Hartree–Fock's levels": 17.5, "BEB on G₀W₀'s levels": 20.0}, {"member": "Zr(NHMe)(NMe2)3 (X = NMe2, dimethylamido)", "BEB on Hartree–Fock's levels": 32.9, "BEB on G₀W₀'s levels": 38.3}, {"member": "Zr(NHMe)(OMe)3 (X = OMe, methoxo)", "BEB on Hartree–Fock's levels": 22.1, "BEB on G₀W₀'s levels": 25.7}], "agreement": {"BEB on G₀W₀'s levels against BEB on Hartree–Fock's levels": {"on_each_member's_sign": {"agree": 3, "disagree": 0}, "on_each_pair's_order": {"agree": 3, "disagree": 0}, "mean_difference": 3.83, "mean_absolute_difference_as_percent_of_the_mean_size": 15.9, "mean_absolute_difference_in_changes_between_members_as_percent_of_their_mean_size": 18.8}}}, {"quantity": "the mean static electronic polarisability, in Å³", "methods_and_checks": ["ωB97M-V without its VV10 term, in PySCF, with all electrons in x2c-TZVPPall and diffuse functions. The polarisability is the electronic part alone, from the dipole in small static fields. The check that follows covers only the members that are marked as within it. On 16 measured polarisabilities (of hydrides, halides, three metallocenes and OsO4), ωB97M-V is off by a mean of 0.31 Å³ (3.6%), which passes the limit of 6% that was set beforehand, as do its trends."], "members": [{"member": "ZrCl3(NHMe) (X = Cl)", "ωB97M-V": 15.5}, {"member": "Zr(NHMe)(NMe2)3 (X = NMe2, dimethylamido)", "ωB97M-V": 25.8}, {"member": "Zr(NHMe)(OMe)3 (X = OMe, methoxo)", "ωB97M-V": 17.7}]}]}